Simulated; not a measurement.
{"molecule": "GeH3(hmds)", "what": "The cross section and rate for the ionisation of (bis(trimethylsilyl)amino)germane by electrons, with its polarisability, in the gas", "formula": "C6H21GeNSi2", "ligands": {"hmds": "bis(trimethylsilyl)amido"}, "about": "Each species is calculated as one molecule in vacuum, in its lowest form found. Molecules are chosen to fill series, and some have never been made.", "series": ["The ions of MH3(hmds), in the gas", "The ions of GeH3X, in the gas"], "method": {"structure": "The lowest form found of the neutral, a singlet, from starts that the learned potential OrbMol-v2 proposed. It was relaxed in ωB97X-D3(BJ), in PySCF.", "cross_section": "The binary-encounter-Bethe (BEB) model of Kim and Rudd (Phys. Rev. A 50, 3954), a formula with no fitted constant, on the binding and kinetic energies of Hartree–Fock orbitals from PySCF 2.15.1. Those are in def2-TZVP. The level with the largest share (97%) of the orbital that ωB97X-D3(BJ)'s ion lacks is moved to ωB97M-V's vertical ionisation energy, as is any that lies above that, and the others keep Hartree–Fock's energies, which are often too deep. The rates depend strongly on those levels, so they're rougher than the peak. It's the total over all the ions that a collision gives, but leaves out excitation followed by autoionisation. Orbitals of like energies are listed together. Atoms beyond Ne have that basis uncontracted, and SBKJC core potentials, after Huo and Kim (Chem. Phys. Lett. 319, 576). Ionisation from those cores is left out.", "on_G₀W₀'s_levels": "The same sum, on ωB97X-D3(BJ)'s orbitals in that basis, with their binding energies from PySCF's G₀W₀ (density-fitted, by analytic continuation), and with no level moved. Each estimates a band of the photoelectron spectrum, without spin–orbit coupling, though beyond about 20 eV a real band often breaks up into satellites. Levels that DFT puts deeper than 40 eV only keep DFT's energies, and are marked so. A level's make-up is Löwdin's, in the free atoms' orbitals.", "dipole_and_polarisability": "ωB97M-V without its VV10 term, in PySCF, with all electrons in x2c-TZVPPall and diffuse functions. The polarisability is the electronic part alone, from the dipole in small static fields."}, "checks_against_measurements": ["On 13 measured peak cross sections of main-group molecules (etchants, CO2 and halides of Si, Ga, Ge and Sn), BEB on Hartree–Fock's levels is off by a mean of 1.54 Å² (20.6%), and it misses the limits that were set beforehand (20% in values, 50% in their differences, and 85% of those with the right sign). Its mean signed error is -9.8%, and its largest is 3.71 Å². Its differences between related molecules are 38% off, and 10 of the 11 that are clearly not zero have the right sign. On those 13, BEB on G₀W₀'s levels is off by 22.7%, and misses the limits too. On 7 more (alcohols, oxides of nitrogen and C2H2), which are too few to judge, the two are off by 12.5% and 20.6%, or 16.1% and 19.5% with a rough value for SiMe4.", "The rates, and the cross sections away from the peak, aren't checked.", "On 240 measured photoelectron bands up to 20 eV, of 50 small closed-shell molecules with no metal (matched in order), G₀W₀ is off by a mean of 0.24 eV (1.6%) and at most 1.0 eV, which passes the limit of 3% that was set beforehand. On 58 measured first bands of closed shells, many with heavy atoms, G₀W₀ is off by a mean of 0.15 eV (1.3%) and at most 0.5 eV, which passes the limit of 3% that was set beforehand. Radicals' aren't checked.", "On 16 measured polarisabilities (of hydrides, halides, three metallocenes and OsO4), ωB97M-V is off by a mean of 0.31 Å³ (3.6%), which passes the limit of 6% that was set beforehand, as do its trends. It had no case like this one, so this counts as unchecked."], "vertical_ionisation_energy_eV": {"ωB97M-V": 8.61, "PBE0-D3(BJ)": 8.28, "r²SCAN-D4": 8.1, "B2GP-PLYP-D3(BJ)": 8.63}, "Hartree–Fock_orbitals_[binding_eV,kinetic_eV,electrons]": [[10.0, 37.0, 2, "moved to the ionisation energy"], [11.4, 30.6, 4], [11.6, 28.6, 2], [12.2, 23.5, 2], [12.3, 21.1, 2], [13.3, 22.1, 2], [13.3, 29.0, 4], [14.3, 26.6, 6], [14.6, 25.5, 6], [15.2, 23.8, 6], [15.5, 23.0, 4], [15.8, 22.6, 2], [16.3, 22.2, 2], [18.2, 24.7, 2], [20.0, 14.1, 2], [25.0, 33.0, 8], [26.1, 29.8, 4], [30.0, 42.7, 2], [304.6, 435.9, 12], [422.1, 601.9, 2]], "BEB_cross_section_Å²": {"10 eV": 0.242, "12 eV": 0.729, "15 eV": 3.14, "20 eV": 10.2, "30 eV": 20.2, "50 eV": 28.0, "70 eV": 29.4, "100 eV": 28.3, "200 eV": 22.0, "500 eV": 12.7, "1000 eV": 7.6}, "its_peak": {"eV": 71, "Å²": 29.4}, "BEB_rate_coefficient_for_Maxwellian_electrons_m³_per_s": {"kT = 2 eV": {"value": 5.8e-16, "with_the_methods'_highest_and_lowest_ionisation_energies": [5.8e-16, 6.9e-16]}, "kT = 3 eV": {"value": 5e-15, "with_the_methods'_highest_and_lowest_ionisation_energies": [5e-15, 5.5e-15]}, "kT = 5 eV": {"value": 3.6e-14, "with_the_methods'_highest_and_lowest_ionisation_energies": [3.6e-14, 3.7e-14]}, "kT = 10 eV": {"value": 2e-13, "with_the_methods'_highest_and_lowest_ionisation_energies": [2e-13, 2e-13]}}, "on_G₀W₀'s_levels": {"G₀W₀_levels_[binding_eV,kinetic_eV,electrons,make-up]": [[9.0, 38.7, 2, "56% N 2p, 27% C 2p"], [10.6, 31.5, 4, "62% C 2p"], [10.8, 29.2, 2, "69% C 2p"], [11.4, 25.4, 2, "40% C 2p, 26% H 1s"], [11.6, 24.0, 2, "41% H 1s, 20% Ge 4p"], [12.3, 27.5, 2, "34% C 2p, 30% H 1s"], [12.4, 20.7, 2, "41% H 1s, 27% Ge 4p"], [12.4, 30.0, 2, "34% N 2p, 28% C 2p"], [13.4, 27.2, 6, "58% C 2p, 39% H 1s"], [13.8, 26.0, 6, "58% C 2p, 37% H 1s"], [14.2, 24.0, 6, "56% C 2p, 33% H 1s"], [14.6, 23.0, 6, "54% C 2p, 31% H 1s"], [15.0, 22.9, 2, "53% C 2p"], [16.4, 24.6, 2, "34% N 2p, 28% C 2p"], [18.3, 14.7, 2, "41% Ge 4s, 32% H 1s"], [21.9, 33.8, 8, "51% C 2s, 38% H 1s"], [22.6, 32.2, 2, "46% C 2s, 32% H 1s"], [22.9, 28.4, 2, "47% C 2s, 31% H 1s"], [25.1, 41.4, 2, "55% N 2s"], [278.7, 435.5, 12, "99% C 1s", "DFT's"], [391.0, 601.4, 2, "100% N 1s", "DFT's"]], "BEB_cross_section_Å²": {"10 eV": 0.151, "12 eV": 1.04, "15 eV": 4.63, "20 eV": 12.8, "30 eV": 23.9, "50 eV": 31.9, "70 eV": 33.1, "100 eV": 31.5, "200 eV": 24.2, "500 eV": 13.8, "1000 eV": 8.29}, "its_peak": {"eV": 68, "Å²": 33.1}, "BEB_rate_coefficient_for_Maxwellian_electrons_m³_per_s": {"kT = 2 eV": 7.4e-16, "kT = 3 eV": 6.5e-15, "kT = 5 eV": 4.5e-14, "kT = 10 eV": 2.4e-13}, "agreement": "Its first level, at 9.00 eV, is 4% above ωB97M-V's vertical ionisation energy. Its peak is 12% above that on Hartree–Fock's levels, and its rate at kT = 3 eV is 29% above theirs."}, "in_ωB97M-V": {"dipole_moment_D": 0.19, "mean_polarisability_Å³": 23.7}, "atoms_in_ωB97X-D3(BJ)_Å": "Ge 0.000 0.000 0.000; H -0.073 -1.297 -0.830; H 0.683 1.086 -0.846; H 0.831 -0.258 1.268; C -1.059 3.467 0.111; Si -2.204 2.054 -0.337; C -2.217 1.824 -2.197; C -3.929 2.551 0.196; N -1.690 0.586 0.439; Si -2.741 -0.559 1.215; C -3.949 -1.286 -0.020; C -3.683 0.195 2.647; C -1.716 -1.964 1.919; H -1.040 3.616 1.203; H -1.413 4.403 -0.351; H -0.026 3.299 -0.227; H -1.224 1.545 -2.583; H -2.525 2.751 -2.708; H -2.924 1.029 -2.483; H -4.680 1.765 0.026; H -3.964 2.841 1.256; H -4.230 3.428 -0.400; H -3.406 -1.795 -0.833; H -4.586 -0.513 -0.476; H -4.610 -2.026 0.460; H -4.492 0.866 2.327; H -4.137 -0.611 3.247; H -3.006 0.763 3.306; H -2.393 -2.676 2.418; H -1.163 -2.525 1.149; H -0.994 -1.609 2.670", "run_times": ["ωB97X-D3(BJ) relaxations of a neutral species, with its vibrations, and its single points in four functionals and with spin–orbit coupling, and its ions at that structure, its Hartree–Fock orbitals and its dipole in small fields, in PySCF (31 atoms): 1,445 s on 16 vCPUs (AMD EPYC).", "ωB97X-D3(BJ) single points of a neutral and its cation, with the neutral's Hartree–Fock orbitals and G0W0 levels, in PySCF (31 atoms): 325 s on 16 vCPUs (AMD EPYC)."]}